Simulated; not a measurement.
{"formula": "Tl2PbNpCl8", "space_group": "P2/m", "property": "relaxed structure and formation energy", "method": {"name": "r²SCAN+U (U = 1 eV on Np)", "program": "dft", "known_error": "On 18 oxides and halides of Np and Pu in our tests, each left out of the fit of its elements' energies, it missed measured formation enthalpies by 0.04 eV per atom on average, but, partly against estimated enthalpies, it put some halides 0.05 to 0.27 too low."}, "notes": ["A learned potential took the relaxation's first steps, and DFT finished it. No distortion of lower symmetry was looked for, except any that an order of spins or orbitals brings, so the crystal may be unstable against one.", "The values with spin–orbit coupling rest on a further run, with no atom moved and the spins started along c. All the others leave it out. Without spin–orbit coupling, the formation energy of a compound of Pb or Bi is probably too low.", "The hull is built from a list of measured and predicted phases of these elements, in the same method. Most of those were relaxed by a learned potential and then loosely by DFT, which in a few left the potential's cell as it was.", "The energies of the metals with a U, and of O₂, F₂ and Cl₂, each have a shift that is fitted to measured formation enthalpies.", "In our tests on halides, partly against estimated enthalpies, the method favoured trivalent Np too much, by up to 0.25 eV per atom, which bears on the energy above the hull.", "A label such as Cl1 counts that element's sites, in the structure's order.", "The formation energy is relative to hcp Tl, fcc Pb, Np's fitted energy and Cl₂'s fitted energy.", "Our list of phases has no other structure of this formula, so none was compared.", "The moments on neptunium are the spins alone, without the orbital moment, which opposes the spin and is usually as large or larger. The real moments on neptunium, and their order, may be quite different, or they may vanish.", "Neptunium has no stable isotope, so this crystal is radioactive.", "The formation energy isn't corrected for spin–orbit coupling.", "In our tests on NpO₂ and PuO₂, the gap in r²SCAN+U was 0.9 to 1.4 eV too narrow (against the measured gaps in McCleskey et al., J. Appl. Phys. 113, 013515, 2013).", "r²SCAN+U can choose the wrong magnetic order, or give one to a crystal that really has none."], "caution": "Some of these results are doubtful; see the notes after them.", "structure": {"cell": {"a": 7.26, "b": 8.675, "c": 6.672, "beta": 93.44}, "sites": [["Tl", "2i", 0, 0.2486, 0], ["Pb", "1g", 0.5, 0, 0.5], ["Np", "1h", 0.5, 0.5, 0.5], ["Cl", "2m", 0.2588, 0, 0.1523], ["Cl", "2n", 0.3099, 0.5, 0.1633], ["Cl", "4o", 0.2884, 0.275, 0.6274]], "relaxed_in": "r²SCAN+U (U = 1 eV on Np)", "before_relaxation": {"source": "a calculated one from the Alexandria database", "space_group": "P2/m", "cell": {"a": 6.922, "b": 8.736, "c": 7.25, "beta": 92.23}, "sites": [["Tl", "2i", 0, 0.2455, 0], ["Pb", "1g", 0.5, 0, 0.5], ["Np", "1h", 0.5, 0.5, 0.5], ["Cl", "2m", 0.248, 0, 0.182], ["Cl", "2n", 0.298, 0.5, 0.1952], ["Cl", "4o", 0.2837, 0.2759, 0.6285]]}}, "values": {"formation_energy_eV_per_atom": -1.589, "energy_above_hull_meV_per_atom": 62, "band_gap_eV": 1.51, "gap_is_direct": false, "least_direct_gap_eV": 1.55, "density_g_per_cm3": 4.5, "volume_Å3_per_atom": 34.96, "magnetic_order": "ferromagnetic", "kind_of_order_is_decided_in_this_method": false, "net_moment_μB_per_formula_unit": 3.0, "band_gap_with_spin_orbit_eV": 1.47, "dimensions_of_bonding": 3, "is_polar": false, "nearest_neighbours_Å": {"Np–Cl": 2.57, "Pb–Cl": 2.82, "Tl–Cl": 3.0}, "neighbours": {"Tl": "6 Cl (2 at 3.00, 2 at 3.27 and 2 at 3.35 Å) [TlCl₆ octahedron, uneven bonds, angles 76 to 102°]", "Pb": "6 Cl (2 at 2.82 and 4 at 2.99 Å) [PbCl₆ octahedron, angles 74 to 106°]", "Np": "6 Cl (2 at 2.57 and 4 at 2.66 Å) [NpCl₆ octahedron, angles 85 to 95°]", "Cl1": "1 Pb at 2.82 Å and 2 Tl at 3.00 Å", "Cl2": "1 Np at 2.57 Å and 2 Tl at 3.27 Å", "Cl3": "1 Np at 2.66 Å, 1 Pb at 2.99 Å and 1 Tl at 3.35 Å"}, "lowest_mixture_of_other_formulas": [{"formula": "Tl2NpCl6", "space_group": "P2_1/c", "share_of_atoms": 0.75, "formation_energy_eV_per_atom": -1.741, "structure_is_from": "Alexandria"}, {"formula": "PbCl2", "space_group": "Pnma", "share_of_atoms": 0.25, "formation_energy_eV_per_atom": -1.383, "structure_is_from": "the Materials Project"}], "energy_above_that_mixture_meV_per_atom": 62}, "notes_on_the_results": {"notes": ["Another state ties with parallel spins, which are shown by convention.", "The lowest orders that were compared lie within 1 meV per magnetic atom of each other, so in this method the crystal would order only below about 10 K, if at all, unless other pairs of spins couple more strongly.", "Through its 6 Cl, Tl shares edges with 2 Tl, and corners with 4 Pb and 4 Np. Through its 6 Cl, Pb shares edges with 2 Np, and corners with 8 Tl. Through its 6 Cl, Np shares edges with 2 Pb, and corners with 8 Tl.", "The magnetic order is undecided, since the lowest states are too close to rank with confidence.", "The gap depends on the order: in r²SCAN+U and on the same k-points, another state, with opposed spins and no net moment, has a gap that is 0.06 eV wider.", "Occupations of the f shells' natural orbitals, out of 1 for each spin, with U = 1 eV on Np: Np, majority 1.00 × 3, 0.18, 0.14, 0.13, 0.00 and minority 0.11, 0.09, 0.08, 0.03 × 2, 0.02, 0.00. These 5f orbitals are found without spin–orbit coupling, which would mix them, so the real states are combinations of them.", "The electrons with a U may settle in several states, and this is the lowest that a search found in this cell.", "The band gap is indirect, from the zone-boundary point k = (0, 0.5, 0) to the zone-boundary point k = (0, 0.5, 0.5). Both edges of the gap belong to the majority spin. The least direct gap within one spin lies at the zone-boundary point k = (0, 0.5, 0). Here k is in the reciprocal axes of the conventional cell."]}, "run_times": {"relaxation_and_ground_state": ["The learned potential PET-OMat, first guess at the structure, which DFT may not use (12 atoms): 6 s on 4 vCPUs (AMD EPYC).", "r²SCAN+U single point, 15 runs: from 23 s (12 atoms, 16 k-points, light settings) to 3.8 min (24 atoms, 8 k-points, spin-polarised, light settings) on 4 vCPUs (Intel Xeon), summing to 28 min.", "r²SCAN+U single point, 4 runs (spin-polarised, light settings): from 18 s (12 atoms, 54 k-points) to 65 s (24 atoms, 24 k-points) on 16 vCPUs (Intel Xeon), summing to 3.2 min.", "r²SCAN+U search for the lowest filling of the orbitals, 2 runs (12 atoms, 8 k-points, spin-polarised, light settings): 40 s to 4.5 min each on 4 vCPUs (Intel Xeon).", "r²SCAN+U relaxation, 7 runs (spin-polarised): from 59 s (12 atoms, 24 k-points, 2 steps) to 9.5 min (24 atoms, 12 k-points, 22 steps) on 16 vCPUs (Intel Xeon), summing to 24 min.", "r²SCAN+U single point with band energies, 3 runs (12 atoms, spin-polarised): from 21 s (16 k-points, bands at 19 k-points) to 95 s (96 k-points, bands at 72 k-points) on 16 vCPUs (Intel Xeon), summing to 2.8 min.", "r²SCAN+U+SOC single point with band energies (12 atoms, 16 k-points, bands at 19 k-points): 4.7 min on 16 vCPUs (Intel Xeon).", "Together these used 11 vCPU-hours."]}}